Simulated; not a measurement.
{"formula": "Ag2CrV2Te6", "space_group": "C2/m", "property": "relaxed structure and formation energy", "method": {"name": "r²SCAN+rVV10", "program": "dft"}, "notes": ["The values with spin–orbit coupling rest on a further run, with no atom moved and the spins started along c. All the others leave it out.", "The hull is built from a list of measured and predicted phases of these elements, in the same method. Most of those were relaxed by a learned potential and then loosely by DFT, which in a few left the potential's cell as it was.", "In our tests the cohesive energies of 22 transition metals missed by 0.4 eV per atom on average, and a compound carries its elements' errors in proportion.", "The states at the Fermi level are averaged over about 0.1 eV.", "A label such as Te1 counts that element's sites, in the structure's order.", "Our list of phases has no other structure of this formula, so none was compared.", "r²SCAN+rVV10 can give a metal moments that are too large, or that the real one lacks, and can choose the wrong order."], "caution": "Some of these results are doubtful; see the notes after them.", "values": {"formation_energy_eV_per_atom": -0.31, "energy_above_hull_meV_per_atom": 105, "cohesive_energy_eV_per_atom": 3.49, "band_gap_eV": 0.0, "states_at_fermi_level_per_eV_per_atom": 0.31, "unenhanced_sommerfeld_coefficient_mJ_per_K2_per_mol_of_atoms": 0.73, "density_g_per_cm3": 6.5, "volume_Å3_per_atom": 26.37, "magnetic_order": "ferromagnetic", "kind_of_order_is_decided_in_this_method": false, "net_moment_μB_per_formula_unit": 6.64, "formation_energy_with_spin_orbit_eV_per_atom": -0.306, "band_gap_with_spin_orbit_eV": 0.0, "states_at_fermi_level_with_spin_orbit_per_eV_per_atom": 0.33, "dimensions_of_bonding": 3, "is_polar": false, "nearest_neighbours_Å": {"V–Te": 2.71, "Ag–Te": 2.72, "Cr–Te": 2.74}, "neighbours": {"Ag": "6 Te (2 at 2.72, 2 at 3.08 and 2 at 3.67 Å) and 1 Ag at 2.97 Å [2 more Te at 4.38 Å]", "Cr": "6 Te (4 at 2.74 and 2 at 2.79 Å) [CrTe₆ octahedron]", "V": "6 Te (2 at 2.71, 2 at 2.74 and 2 at 2.78 Å) [VTe₆ octahedron, angles 84 to 101°]", "Te1": "2 V at 2.71 Å, 1 Cr at 2.79 Å and 2 Ag at 3.08 Å", "Te2": "2 Ag at 2.72 and 3.67 Å, 1 Cr at 2.74 Å and 2 V at 2.74 and 2.78 Å"}, "shortest_distances_of_other_pairs_Å": {"V–V": 3.46, "Cr–V": 3.81}, "lowest_mixture_of_other_formulas": [{"formula": "VTe2", "space_group": "Pa-3", "share_of_atoms": 0.455, "formation_energy_eV_per_atom": -0.547, "structure_is_by_analogy": true}, {"formula": "Cr3VTe6", "space_group": "R-3", "share_of_atoms": 0.303, "formation_energy_eV_per_atom": -0.499, "structure_is_from": "our own calculations"}, {"formula": "Ag2Te", "space_group": "P2_1/c", "share_of_atoms": 0.182, "formation_energy_eV_per_atom": -0.081, "structure_is_from": "the Materials Project"}, {"formula": "Ag", "share_of_atoms": 0.061}], "energy_above_that_mixture_meV_per_atom": 105}, "structure": {"cell": {"a": 6.785, "b": 11.493, "c": 7.483, "beta": 83.79}, "sites": [["Ag", "4g", 0, 0.1294, 0], ["Cr", "2c", 0, 0, 0.5], ["V", "4h", 0, 0.3494, 0.5], ["Te", "4i", 0.2971, 0, 0.7303], ["Te", "8j", 0.1898, 0.1723, 0.2954]], "relaxed_in": "r²SCAN+rVV10", "before_relaxation": {"source": "a calculated one from the Alexandria database", "space_group": "C2/m", "cell": {"a": 6.8, "b": 11.503, "c": 8.092, "beta": 96.29}, "sites": [["Ag", "4g", 0, 0.1373, 0], ["Cr", "2c", 0, 0, 0.5], ["V", "4h", 0, 0.3595, 0.5], ["Te", "4i", 0.3472, 0, 0.7173], ["Te", "8j", 0.1409, 0.173, 0.3186]]}}, "notes_on_the_results": {"notes": ["DFT reaches this structure both by itself and after a learned potential has taken the relaxation's first steps. No distortion of lower symmetry was looked for, except any that an order of spins or orbitals brings, so the crystal may be unstable against one.", "Through its 6 Te, Ag shares edges with 3 Ag, 2 Cr and 4 V, and corners with 2 Cr and 4 V. Through its 6 Te, Cr shares edges with 4 Ag and 6 V, and corners with 4 Ag. Through its 6 Te, V shares edges with 4 Ag, 3 Cr and 3 V, and corners with 4 Ag.", "The formation energy is relative to fcc Ag, antiferromagnetic bcc Cr, bcc V and trigonal Te.", "The magnetic order is undecided, since the lowest states are too close to rank with confidence."], "on_the_method": {"known_error": "On compounds with a large volume per atom in our tests, it missed measured formation enthalpies by 0.06 eV per atom and volumes by 1.7% on average. Its competing phases and elements may have used any of our builds. Put on one zero, their energies agreed within 0.13 meV per atom in nine of ten, but about one magnetic run in fifty ended in another state."}}, "run_times": {"relaxation_and_ground_state": ["The learned potential PET-OMat, first guess at the structure, which DFT may not use (11 atoms): 11 s on 4 vCPUs (AMD EPYC).", "r²SCAN+rVV10 single point, 2 runs (11 atoms, 30 k-points, spin-polarised): 65 to 66 s each on 4 vCPUs (Intel Xeon).", "r²SCAN+rVV10 single point, 28 runs (spin-polarised): from 7 s (11 atoms, 108 k-points, light settings) to 2.5 min (44 atoms, 32 k-points, light settings) on 16 vCPUs, summing to 21 min.", "r²SCAN+rVV10 relaxation, 7 runs (spin-polarised): from 11 s (11 atoms, 60 k-points, 2 steps) to 5.1 min (22 atoms, 180 k-points, 5 steps) on 16 vCPUs, summing to 15 min.", "r²SCAN+rVV10 single point with band energies (11 atoms, 360 k-points, bands at 222 k-points, spin-polarised): 67 s on 16 vCPUs (Intel Xeon).", "r²SCAN+rVV10 single point with density of states (11 atoms, 63 k-points, 504-point k-mesh for the density of states, spin-polarised): 30 s on 16 vCPUs (Intel Xeon).", "r²SCAN+rVV10+SOC single point with density of states (11 atoms, 63 k-points, 504-point k-mesh for the density of states): 47 s on 16 vCPUs (AMD EPYC).", "Together these used 10 vCPU-hours."]}}